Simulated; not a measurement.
{"formula": "BaAg2Nb2O7", "space_group": "Imm2", "property": "Bader charges", "method": {"name": "r²SCAN, with Bader's analysis of the density", "program": "our DFT code", "known_error": "In our tests on over 100 crystals, our DFT code's and VASP's mean charges of an element differed by 0.01 e in the median, and by about 0.3 e at most, in perchlorates, where our DFT code's match a calculation with all the electrons."}, "notes": ["Sites are numbered by element in the order of the structure's list, and are given only where an element's atoms differ by 0.05 e or more.", "A Bader charge is not an oxidation state: in a salt it's usually smaller, and in an alloy it also counts how the atoms share the space.", "Our own script averages the atoms' charges, and gives any maximum of the density on a bond between two like atoms of a non-metal or metalloid to those atoms.", "The remaining notes are on the crystal's structure and ground state.", "r²SCAN puts Cu's and Ag's filled d levels too high, so such a compound's gap is typically 0.8 to 1.5 eV too narrow, and can close."], "values": {"mean_charges_e": {"Ag": 0.64, "Ba": 1.58, "Nb": 2.85, "O": -1.22}, "charges_of_unlike_sites_e": {"O1": -1.34, "O2": -1.26, "O3": -1.11, "O4": -1.23}, "mean_basin_volumes_Å3": {"Ag": 20.2, "Ba": 20.2, "Nb": 9.2, "O": 13.5}}, "structure": {"cell": {"a": 3.979, "b": 21.603, "c": 4.034}, "sites": [["Ag", "4d", 0, 0.2298, 0], ["Ba", "2a", 0, 0, 0.3358], ["Nb", "4d", 0, 0.401, 0.3511], ["O", "2b", 0, 0.5, 0.321], ["O", "4d", 0, 0.0915, 0.8177], ["O", "4d", 0, 0.3138, 0.3217], ["O", "4d", 0, 0.4089, 0.8171]], "relaxed_in": "r²SCAN", "starting_structure": "a calculated one from the Alexandria database"}, "ground_state": {"method": "r²SCAN", "program": "our DFT code", "energy_above_hull_meV_per_atom": 65, "magnetic_order": "none"}, "run_times": {"this_property": ["Our DFT code, r²SCAN single point with Bader charges (12 atoms, 240 k-points): 28 s on 4 vCPUs (AMD EPYC)."]}}